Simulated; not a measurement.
{"material": "amorphous Sb₅₃Te₄₇", "nominal_atomic_percent": {"Sb": 53.0, "Te": 47.0}, "how_its_cells_were_made": "A learned potential (a NEP) cooled 6 melts of about 100 atoms (starting temperature 1200 K) at 2.1 to 6.3 K/ps, under 0.3 GPa, and another, PET-MAD, annealed them. VASP, in r²SCAN+rVV10 without spin, then relaxed each glass's atoms and volume at 0 K. The melts were cooled under a load, which was chosen to bring six trial glasses near their measured densities. So fast a quench leaves more disorder than a real glass has, and the composition may really crystallise or unmix.", "remarks": ["Some of these results are doubtful; see the notes after them."], "cells": 5, "density": {"method": "The volume that VASP's r²SCAN+rVV10 gave after the learned potential's quench.", "known_error": "It was about 4% under the measured density in 32 chalcogenide glasses and films.", "g_per_cm3": 5.94}, "thermal_conductivity": {"method": "Calculated by the harmonic theory of Allen and Feldman, in r²SCAN+rVV10 without spin, by our plane-wave PAW DFT code. That relaxed each cell's atoms again at its volume, to 0.003 eV/Å, and found its force constants by perturbation theory, at 300 eV and Γ. They were interpolated to 4×4×4 wavevectors, with the long-ranged forces of the Born charges. Those forces are left out in cells 1, 2, 3 and 5, and the levels there are smeared by 0.05 eV. A mode's diffusivity sums its couplings to the others by the heat flux, and we gave that sum's delta function a Gaussian's standard deviation of 0.26 to 0.27 meV, which is four spacings of the lower half of the modes. The modes have Bose–Einstein statistics, and the structure is frozen at every temperature. Anharmonicity, the long free paths of sound waves, any electrons' heat and a film's interfaces are left out.", "known_error": "It usually reads low, and it failed its check on changes. For about 35 chalcogenide glasses and films at room temperature, it gave a median of about 0.75 of the measured value, and 0.6 to 1.15 for eight in ten. Most bulk selenides read about 0.7, as did Ge₂Sb₂Te₅, the best-measured film, while one laboratory's films and two Te-rich glasses mostly read high. It followed the changes among bulk Ge–Ga–Se glasses, but among like tellurides it did worse than assuming none. Other temperatures are unchecked, and many such glasses soften or crystallise below 600 K.", "numerical_tests": "In tests on about ten chalcogenide cells, another k-point moved the value at 300 K by up to 4%, and the recommended 500 eV by about 1% at most. Leaving out the Born charges' forces lowered it by 2 to 6%. VASP's force constants, with our own sum, gave 7% more in one cell. Twice the atoms moved GeSe₂'s by −1 ± 3%.", "cautions": ["Some of these results are doubtful; see the notes after them."], "at_300_k_w_per_m_k": 0.162, "its_standard_error_over_the_cells": 0.004, "by_cell_at_300_k_w_per_m_k": {"1": 0.151, "2": 0.174, "3": 0.162, "4": 0.167, "5": 0.158}, "thermal_diffusivity_at_300_k_mm2_per_s": 0.139, "by_temperature_w_per_m_k": {"100 K": 0.152, "150 K": 0.158, "200 K": 0.161, "250 K": 0.162, "300 K": 0.162, "400 K": 0.163, "500 K": 0.163, "600 K": 0.164}, "notes_on_the_results": {"cautions": ["In cells 1 and 4, some interpolated modes away from Γ are imaginary, and are left out.", "Cell 5: Its response to a field was very uneven, or off by over 10% by the program's estimate, so it was run again without the field."]}}, "minimum_thermal_conductivity": {"method": "Cahill and Pohl's formula, for comparison, with the speeds of sound from Voigt's averages of VASP's r²SCAN+rVV10 elastic constants. For those a learned potential proposed how the ions follow a strain.", "known_error": "It reads high. For about 35 chalcogenides, the value at 300 K was a median 1.3 times the measured one, and 1.1 to 2.1 for eight in ten. Such cells' Young's moduli average about 14% under the measured ones, so the speeds are probably a little low.", "longitudinal_and_transverse_speeds_km_per_s": [2.24, 1.23], "at_300_k_w_per_m_k": 0.24, "at_high_temperature_w_per_m_k": 0.24}, "thermodynamics": {"method": "Our harmonic sums over the same r²SCAN+rVV10 modes of our DFT code, at constant volume.", "known_error": "They weren't checked against measurements. They leave out anharmonicity, expansion, the glass transition and the configurational entropy.", "heat_capacity_j_per_g_k": {"100 K": 0.17, "150 K": 0.185, "200 K": 0.192, "250 K": 0.195, "300 K": 0.196, "400 K": 0.198, "500 K": 0.199, "600 K": 0.199}, "vibrational_entropy_at_300_k_j_per_k_and_mole_of_atoms": 50.3, "zero_point_energy_mev_per_atom": 17.0}, "vibrations": {"method": "Our sums over the same harmonic r²SCAN+rVV10 modes and Allen–Feldman diffusivities of our DFT code, with the cells pooled. A participation ratio is 1 where all atoms share a mode's energy equally.", "known_error": "They weren't checked against measurements. In four cells of various glasses, VASP's wavenumbers agreed within about 5 cm⁻¹ (root mean square). So small a cell describes the lowest band poorly, and overstates a localised mode's participation ratio.", "columns": ["per cent of the modes", "their mean diffusivity in mm²/s", "per cent of the conductivity at 300 K", "their mean participation ratio at Γ", "per cent of the infrared intensity at Γ, by the Born charges of cell 4"], "by_wavenumber_per_cm": {"0 to 20": [3.6, 0.51, 13.3, 0.44, 2.1], "20 to 40": [13.2, 0.275, 26.4, 0.52, 5.6], "40 to 60": [17.5, 0.196, 25.0, 0.52, 11.5], "60 to 80": [15.1, 0.141, 15.4, 0.45, 17.2], "80 to 100": [9.0, 0.091, 5.9, 0.28, 9.7], "100 to 120": [7.2, 0.063, 3.3, 0.18, 18.1], "120 to 140": [10.0, 0.06, 4.2, 0.25, 17.2], "140 to 160": [15.6, 0.046, 5.0, 0.28, 13.6], "160 to 180": [8.9, 0.024, 1.5, 0.16, 5.1], "180 to 200": [0.1, 0.0, 0.0, 0.03, 0.0]}}, "notes_on_the_results": {"remarks": ["5 of the 6 melts showed Bragg peaks at first, and ended amorphous only when cooled again, faster.", "1 of the 6 melts ended with crystallites or stacked layers, and is left out."]}, "run_times": ["r²SCAN+rVV10 relaxation, perturbation theory and Allen–Feldman sums in our DFT code, 4 runs (98 to 102 atoms): 2,690 to 3,393 s each on 16 vCPUs (AMD EPYC).", "r²SCAN+rVV10 relaxation, perturbation theory with a field and Allen–Feldman sums in our DFT code, 2 runs (98 to 102 atoms): 2,665 to 3,647 s each on 16 vCPUs (AMD EPYC)."]}